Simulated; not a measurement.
{"material": "amorphous SiO₂/largely crystalline HfO₂ with an oxide layer of 50% La and 50% Zr, at 3.6×10¹⁴ cations/cm²", "family": "thinner and thicker dipole layers between amorphous silica and largely crystalline hafnia", "design": {"dopant": "La", "codopant": "Zr", "share": 50, "cations": 4}, "added_cations_1e14_per_cm2": {"La": 1.81, "Zr": 1.81}, "method": "Learned potentials made this structure. NEP89 quenched the two films, and PET-MAD relaxed them, and then, with every mass set to 25 u, melted the middle of the stack at 5000 K, held it at 3200 K for 4.5 ps, cooled it to 1400 K in 9 ps and then to 100 K, and relaxed it. r²SCAN at 500 eV (PAW, Γ point, dipole correction) then relaxed it for up to 12 steps, towards 0.12 eV/Å. Atoms tagged 0 stayed where the potentials put them, and those tagged 2 moved as one body. The undoped stacks' and crystalline oxides' values were calculated beforehand in the DFT code, with the same PAW files. A threshold shift is the vacuum step of a blank, which is the same stack with a layer of HfO₂, less this stack's. The blank's layer has as many cations as this one. What HSE06 adds to the blank is taken from a blank with eight. No cell was tested for whether bonds still join the silica to the hafnia.", "check_against_measurements": "At this dose the method failed its check. With La, Al and Y, mean shifts from the blank were 0.165 V off, where predicting no shift gives 0.166, though the three came out in the measured order. From the stack with no layer, which wasn't the check's zero, they were 0.05 V off. The measured values were interpolated or scaled from other doses, and the other elements and quantities are unchecked at this one. Measured with La alone, in other stacks: −55 mV for each 10¹⁴/cm² (Suarez-Segovia et al., IEEE Electron Device Letters), and −0.35 V from a cap of unknown dose (Sato et al., VLSI Symposium 2008). No measured shift was compared for Zr.", "limits": "There is no silicon channel, gate metal or fixed charge, and the layer was put at the interface by hand. The potentials have no explicit long-range electrostatics. PET-MAD's energies favour large dipoles more than r²SCAN's do, so it probably exaggerates differences between layers. The slab's free faces can set its gap. The melt's height is fixed by an assumed volume for each oxide, which the added thickness mostly repeats.", "note": "This is one small glass. Its step scatters from glass to glass by 0.6 to 1.2 V, depending on the layer, so only the mean of many is a prediction. A state's shares are as the DFT code divides it among the atoms, and another division would give other shares.", "zero_of_the_shifts": "The blank only adds HfO₂ to HfO₂, which should shift nothing, yet its vacuum step lies 0.21 ± 0.05 V from that of the stack with no layer, for an unknown cause. So the zero of these shifts is unsure by about that much, and those from the blank were mostly more negative than the measured ones.", "threshold_shift_of_all_cells_V": {"mean": -0.257, "standard_error": 0.071, "cells": 127, "mean_from_the_stack_with_no_layer": -0.046}, "r2SCAN": {"vacuum_step_hafnia_less_silica_eV": -1.888, "slab_gap_eV": 4.302, "highest_filled_state_shares": {"Si": 0.03, "O": 0.94, "Hf": 0.0, "Zr": 0.0, "La": 0.03}, "lowest_empty_state_shares": {"Si": 0.0, "O": 0.4, "Hf": 0.6, "Zr": 0.0, "La": 0.0}, "threshold_shift_V": -0.07, "largest_force_left_eV_per_angstrom": 0.093, "dopants": {"La": {"effective_coordination_number": 3.92, "oxygen_bond_angstrom": 2.37, "share_of_its_oxygens_on_Si": 0.62, "share_of_its_oxygens_on_Hf": 0.25}, "Zr": {"effective_coordination_number": 5.41, "oxygen_bond_angstrom": 2.087, "share_of_its_oxygens_on_Si": 0.7, "share_of_its_oxygens_on_Hf": 0.3}}, "Si_O_Si_bridges": 38, "oxygens_on_one_Si": 20, "O_O_bonds": 0}, "structure_from_the_learned_potentials": {"cell_angstrom": [10.5, 10.5, 28.0], "elements": "Si Si Si O Si O Si O O O O Si Si Si Si O O Si O Si Si O O Si O Si O O Si O O Si O Si O Si Si O Si Si Si O O O O O O O O Si O O O O Si O O O O O O O O O O O O O O O O O O Hf Hf O O O O O O O O O Hf O O O O O O O O Hf O O O Hf O Hf O O Hf O Hf Hf Hf O O O Hf O O Hf Hf O O Hf O O Hf Hf O O O Hf Hf O O Hf Hf O Hf O O O O Hf Hf O O Hf O O O O O O Zr O O Zr O La La", "tags": "10111100011101110101110110100110100001000111000001010100100100000101011121111211211122212221211122121122112222222211222211212111121121211212122111111111111", "positions_angstrom": [[2.691, 6.709, 12.975], [4.583, 10.281, 6.197], [4.365, 7.37, 10.559], [0.092, 0.509, 11.497], [1.283, 9.132, 13.999], [8.292, 3.837, 10.158], [7.96, 3.932, 8.582], [3.571, 0.845, 5.439], [2.392, 4.998, 7.701], [5.094, 3.232, 17.122], [5.72, 6.83, 9.77], [8.28, 6.864, 15.653], [2.43, 1.911, 5.956], [2.416, 2.716, 15.691], [4.157, 2.603, 10.526], [3.257, 1.155, 10.204], [4.439, 0.126, 7.8], [1.729, 4.047, 11.674], [9.932, 1.533, 7.455], [9.335, 4.775, 11.035], [9.353, 10.168, 10.93], [4.069, 6.837, 12.107], [4.771, 2.489, 8.977], [4.483, 6.906, 15.309], [3.077, 3.789, 10.758], [3.667, 1.329, 8.601], [3.169, 6.64, 9.736], [2.744, 3.464, 5.528], [8.448, 7.494, 6.754], [1.428, 8.811, 15.551], [3.785, 2.106, 15.083], [3.612, 7.319, 6.484], [2.19, 10.415, 13.469], [7.721, 10.218, 6.015], [0.664, 5.128, 5.835], [2.115, 6.365, 8.532], [6.062, 6.389, 8.222], [10.278, 9.769, 13.876], [2.249, 4.91, 6.076], [8.604, 1.15, 8.309], [9.87, 1.815, 5.851], [1.094, 1.784, 15.287], [9.886, 8.757, 10.338], [9.046, 6.281, 10.436], [9.361, 3.34, 5.514], [0.924, 1.578, 5.386], [7.606, 2.42, 8.124], [9.434, 7.773, 8.031], [8.337, 8.736, 5.713], [9.868, 7.359, 9.535], [4.711, 6.505, 7.362], [5.148, 2.269, 11.74], [7.852, 10.403, 7.628], [8.161, 9.915, 12.044], [9.651, 4.77, 6.257], [9.295, 4.494, 7.83], [0.727, 6.549, 9.278], [6.132, 10.405, 5.67], [3.072, 6.178, 5.428], [8.862, 4.49, 12.527], [4.128, 8.732, 5.898], [7.008, 7.414, 7.447], [8.808, 6.131, 5.923], [6.715, 4.896, 8.212], [2.352, 7.602, 7.493], [8.97, 1.489, 13.802], [8.712, 0.802, 5.272], [4.429, 8.964, 10.803], [2.51, 1.845, 7.583], [8.766, 0.706, 9.827], [8.255, 8.12, 14.678], [0.374, 4.258, 10.795], [8.677, 1.6, 22.655], [3.143, 6.711, 18.594], [8.254, 10.448, 18.43], [5.289, 5.532, 15.068], [1.89, 4.256, 15.703], [8.647, 3.351, 20.7], [2.318, 2.42, 17.356], [6.863, 2.92, 15.381], [0.992, 8.586, 22.728], [4.648, 8.615, 18.974], [7.403, 1.767, 18.363], [2.144, 4.805, 18.559], [4.801, 5.088, 21.185], [8.68, 8.592, 22.664], [8.644, 10.34, 20.708], [4.277, 7.029, 16.952], [5.921, 3.342, 20.888], [3.431, 1.593, 22.667], [8.65, 6.85, 20.699], [5.267, 8.304, 15.103], [0.677, 6.845, 20.899], [3.72, 3.394, 18.581], [9.857, 5.223, 18.994], [9.56, 6.896, 16.764], [3.433, 8.584, 22.655], [7.391, 6.842, 22.281], [4.307, 1.525, 19.141], [10.057, 5.096, 21.186], [2.15, 8.488, 18.872], [9.93, 3.327, 17.109], [7.386, 3.346, 22.281], [3.398, 6.822, 20.707], [8.404, 6.885, 18.574], [3.358, 10.235, 18.633], [10.057, 8.591, 21.198], [3.392, 10.345, 20.71], [3.392, 3.333, 20.701], [3.431, 5.079, 22.661], [10.058, 1.594, 21.193], [0.99, 1.594, 22.723], [0.988, 5.094, 22.719], [7.388, 10.344, 22.289], [5.757, 8.725, 17.13], [7.064, 7.012, 16.805], [0.669, 3.344, 20.902], [2.142, 10.34, 22.298], [6.242, 8.589, 22.712], [0.67, 10.341, 20.915], [8.59, 3.326, 18.646], [6.458, 4.634, 16.349], [6.236, 5.093, 22.71], [3.1, 6.73, 14.53], [8.678, 5.1, 22.652], [0.716, 5.021, 17.201], [5.567, 1.4, 15.946], [6.969, 10.332, 16.63], [4.441, 10.368, 16.937], [2.14, 6.836, 22.292], [0.695, 8.643, 17.413], [1.552, 6.8, 17.237], [4.8, 1.593, 21.19], [9.799, 8.455, 18.979], [6.238, 1.599, 22.714], [9.895, 1.546, 19.048], [7.273, 8.667, 18.648], [4.809, 8.588, 21.188], [0.343, 1.437, 17.189], [5.916, 10.343, 20.904], [9.651, 10.32, 16.947], [2.141, 3.34, 22.289], [5.923, 6.838, 20.89], [4.588, 5.174, 19.095], [7.428, 4.903, 18.176], [8.086, 5.337, 15.212], [1.64, 7.96, 12.913], [6.224, 0.595, 14.101], [8.162, 10.06, 14.016], [1.57, 0.014, 17.786], [1.92, 5.384, 12.546], [0.468, 1.266, 13.265], [1.586, 2.791, 12.659], [7.311, 3.002, 13.111], [4.313, 10.498, 12.42]]}, "structure_after_r2SCAN": {"cell_angstrom": [10.5, 10.5, 28.0], "elements": "Si Si Si O Si O Si O O O O Si Si Si Si O O Si O Si Si O O Si O Si O O Si O O Si O Si O Si Si O Si Si Si O O O O O O O O Si O O O O Si O O O O O O O O O O O O O O O O O O Hf Hf O O O O O O O O O Hf O O O O O O O O Hf O O O Hf O Hf O O Hf O Hf Hf Hf O O O Hf O O Hf Hf O O Hf O O Hf Hf O O O Hf Hf O O Hf Hf O Hf O O O O Hf Hf O O Hf O O O O O O Zr O O Zr O La La", "tags": "10111100011101110101110110100110100001000111000001010100100100000101011121111211211122212221211122121122112222222211222211212111121121211212122111111111111", "positions_angstrom": [[2.956, 6.523, 12.982], [4.583, 10.281, 6.197], [4.417, 7.284, 10.546], [0.171, 0.502, 11.429], [1.604, 9.003, 13.931], [8.361, 3.82, 10.146], [7.96, 3.932, 8.582], [3.571, 0.845, 5.439], [2.392, 4.998, 7.701], [5.574, 3.021, 16.988], [5.77, 6.796, 9.763], [8.804, 6.588, 15.53], [2.43, 1.911, 5.956], [2.888, 2.472, 15.56], [4.212, 2.553, 10.533], [3.289, 1.133, 10.207], [4.439, 0.126, 7.8], [1.813, 4.004, 11.66], [9.932, 1.533, 7.455], [9.427, 4.76, 11.0], [9.41, 10.157, 10.917], [4.271, 6.609, 12.038], [4.771, 2.489, 8.977], [4.969, 6.656, 15.147], [3.173, 3.767, 10.773], [3.667, 1.329, 8.601], [3.182, 6.619, 9.734], [2.744, 3.464, 5.528], [8.448, 7.494, 6.754], [1.886, 8.699, 15.47], [4.246, 1.855, 14.944], [3.612, 7.319, 6.484], [2.446, 10.285, 13.324], [7.721, 10.218, 6.015], [0.664, 5.128, 5.835], [2.115, 6.365, 8.532], [6.062, 6.389, 8.222], [10.587, 9.587, 13.836], [2.249, 4.91, 6.076], [8.604, 1.15, 8.309], [9.87, 1.815, 5.851], [1.56, 1.546, 15.19], [9.932, 8.754, 10.314], [9.088, 6.268, 10.442], [9.361, 3.34, 5.514], [0.924, 1.578, 5.386], [7.606, 2.42, 8.124], [9.434, 7.773, 8.031], [8.337, 8.736, 5.713], [9.884, 7.357, 9.526], [4.711, 6.505, 7.362], [5.268, 2.196, 11.689], [7.852, 10.403, 7.628], [8.304, 9.878, 12.096], [9.651, 4.77, 6.257], [9.295, 4.494, 7.83], [0.734, 6.545, 9.266], [6.132, 10.405, 5.67], [3.072, 6.178, 5.428], [8.995, 4.403, 12.488], [4.128, 8.732, 5.898], [7.008, 7.414, 7.447], [8.808, 6.131, 5.923], [6.715, 4.896, 8.212], [2.352, 7.602, 7.493], [9.283, 1.278, 13.881], [8.712, 0.802, 5.272], [4.468, 8.863, 10.83], [2.51, 1.845, 7.583], [8.751, 0.695, 9.838], [8.742, 7.851, 14.581], [0.481, 4.284, 10.762], [9.206, 1.327, 22.517], [3.684, 6.444, 18.445], [8.802, 10.194, 18.296], [5.779, 5.291, 14.872], [2.383, 4.013, 15.586], [9.176, 3.078, 20.563], [2.842, 2.162, 17.222], [7.296, 2.727, 15.231], [1.521, 8.313, 22.59], [5.205, 8.343, 18.831], [7.916, 1.491, 18.143], [2.662, 4.554, 18.416], [5.33, 4.815, 21.047], [9.21, 8.319, 22.526], [9.173, 10.066, 20.571], [4.835, 6.758, 16.807], [6.45, 3.069, 20.75], [3.96, 1.32, 22.529], [9.179, 6.577, 20.561], [5.772, 8.045, 14.944], [1.206, 6.572, 20.761], [4.226, 3.136, 18.449], [10.375, 4.96, 18.869], [10.079, 6.632, 16.654], [3.962, 8.31, 22.517], [7.92, 6.568, 22.143], [4.847, 1.266, 19.004], [10.586, 4.823, 21.048], [2.716, 8.225, 18.753], [10.475, 3.067, 17.018], [7.914, 3.073, 22.143], [3.927, 6.549, 20.569], [8.92, 6.608, 18.443], [3.919, 9.969, 18.506], [10.586, 8.318, 21.06], [3.92, 10.072, 20.572], [3.921, 3.06, 20.563], [3.96, 4.806, 22.523], [10.587, 1.321, 21.055], [1.519, 1.321, 22.585], [1.517, 4.821, 22.581], [7.918, 10.07, 22.151], [6.289, 8.466, 16.95], [7.576, 6.724, 16.683], [1.198, 3.071, 20.764], [2.671, 10.067, 22.16], [6.771, 8.316, 22.575], [1.199, 10.068, 20.777], [9.099, 3.063, 18.499], [6.937, 4.433, 16.206], [6.765, 4.82, 22.572], [3.518, 6.522, 14.49], [9.207, 4.827, 22.514], [1.218, 4.794, 17.065], [6.046, 1.204, 15.838], [7.547, 10.046, 16.319], [5.006, 10.112, 16.818], [2.67, 6.563, 22.154], [1.238, 8.406, 17.336], [2.089, 6.562, 17.106], [5.329, 1.32, 21.053], [10.328, 8.184, 18.868], [6.767, 1.326, 22.576], [10.384, 1.277, 18.926], [7.815, 8.431, 18.453], [5.338, 8.314, 21.05], [0.881, 1.175, 17.086], [6.445, 10.07, 20.766], [10.196, 10.051, 16.849], [2.67, 3.067, 22.152], [6.452, 6.565, 20.752], [5.114, 4.908, 18.962], [7.939, 4.635, 18.058], [8.627, 5.048, 15.149], [1.944, 7.789, 12.917], [6.524, 0.435, 14.003], [8.482, 9.854, 14.107], [2.098, -0.218, 17.763], [2.052, 5.264, 12.626], [0.713, 1.108, 13.209], [1.649, 2.725, 12.603], [7.604, 2.745, 12.931], [4.615, 10.427, 12.4]]}, "run_times": ["melt and quench of 2 cells with the learned potential PET-MAD, 64 runs (155 atoms): 3,767 to 5,596 s each on 4 vCPUs (AMD EPYC, Intel Xeon).", "r²SCAN relaxation, 128 runs (155 atoms): 109 to 782 s each on 16 vCPUs (AMD EPYC, Intel Xeon).", "HSE06 single point, 3 runs (155 atoms): 532 to 714 s each on 16 vCPUs (AMD EPYC, Intel Xeon)."]}